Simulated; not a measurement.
{"formula": "Ca3IBr5", "space_group": "Cmmm", "property": "orbital make-up of the electronic states", "method": {"name": "r²SCAN+rVV10, with Löwdin's projections of the states", "program": "our DFT code", "known_error": "In our tests on 61 crystals, our DFT code and VASP agreed within 0.05 eV on a centre and 1 point on a share nine times in ten, but another choice of orbitals often changes a share by 10 to 60% of itself, and typically moves a centre by 0.1 eV, or by 0.3 for an early metal's d and 0.7 for a metal's p."}, "notes": ["Our DFT code projects the states on free atoms' orbitals, made orthogonal by Löwdin's method, and our own script averages over energy, so counts and shares are approximate.", "A shell's centre is the mean energy of the middle 80% of its filled states, over all its element's atoms, and its marks are the means around their 10% and 90% points. Its count includes its share of the bonds, so a formally empty shell has one too.", "Energies are from the valence-band top, and states are counted down to −17 eV. A shell may have gaps between its marks, so its centre is a mean and needn't be a level. Weight in a distant band can pull a mark far out, and the centre too.", "The shares of the highest filled and the lowest empty state are means over any states that are degenerate with them. Those within 0.3 eV can differ, since a flatter band nearby can outweigh that state.", "The rest of the states lies in shells that aren't named, such as most elements' outer s, or in no orbital, as between the atoms. Most metals' empty p shells aren't projected on, so their neighbours' counts and shares take in part of that weight.", "The empty d shell of Ca is projected on for the shares, and not for the counts.", "The d shell of Ca is wide enough to take in part of the neighbours' states, so its weight in the filled states can be too high.", "These states are calculated without spin–orbit coupling, which would split Br 4p and I 5p.", "The remaining notes are on the crystal's structure and ground state.", "The gap of a halide in r²SCAN+rVV10 is typically 25 to 35% too narrow, by our tests.", "With spin–orbit coupling a gap in r²SCAN+rVV10 is usually too narrow, so it needn't be nearer the real one than the gap without."], "values": {"filled_shells": {"I 5p": {"electrons_per_atom": 5.7, "centre_eV": -0.9, "lower_mark_eV": -2.2, "upper_mark_eV": -0.2}, "Br 4p": {"electrons_per_atom": 5.8, "centre_eV": -1.78, "lower_mark_eV": -2.8, "upper_mark_eV": -0.9}}, "shares_within_0.3_eV_of_the_valence_band_top_percent": {"I 5p": 76, "Br 4p": 21, "Ca 3d": 2, "the rest": 1}, "shares_within_0.3_eV_of_the_conduction_band_bottom_percent": {"Ca 3d": 81, "Br 4p": 2, "the rest": 17}, "shares_of_the_highest_filled_state_percent": {"I 5p": 60, "Br 4p": 38, "Ca 3d": 1}, "shares_of_the_lowest_empty_state_percent": {"Ca 3d": 79, "Br 4p": 1, "the rest": 21}}, "structure": {"cell": {"a": 9.512, "b": 29.643, "c": 4.386}, "sites": [["Ca", "2a", 0, 0, 0], ["Ca", "2c", 0.5, 0, 0.5], ["Ca", "4i", 0, 0.3368, 0], ["Ca", "4j", 0, 0.1763, 0.5], ["I", "4i", 0, 0.1033, 0], ["Br", "4h", 0.1984, 0, 0.5], ["Br", "4i", 0, 0.2384, 0], ["Br", "4i", 0, 0.435, 0], ["Br", "8q", 0.1968, 0.3316, 0.5]], "relaxed_in": "r²SCAN+rVV10", "starting_structure": "a calculated one from the Alexandria database"}, "ground_state": {"method": "r²SCAN+rVV10", "program": "our DFT code", "energy_above_hull_meV_per_atom": 24, "magnetic_order": "none"}, "run_times": {"this_property": ["Our DFT code, r²SCAN+rVV10 single point with density of states, 2 runs (18 atoms, 54 k-points, 468-point k-mesh for the density of states): 78 to 97 s each on 16 vCPUs (Intel Xeon).", "Of these, the runs added for the analysis of the shells (methods run: r²SCAN+rVV10) used 21 vCPU-minutes.", "Of these, the runs added for the analysis of the band edges (methods run: r²SCAN+rVV10) used 26 vCPU-minutes.", "A calculation may also rest on runs that weren't added for it."]}}